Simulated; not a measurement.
{"material": "amorphous Si₇₂La₂₈ oxide", "nominal_atomic_percent": {"La": 9.79, "O": 65.03, "Si": 25.17}, "how_its_cells_were_made": "The learned potential PET-MAD-S 1.6 cooled 6 melts of about 102 atoms (starting temperature 3700 to 4100 K) at 81 to 91 K/ps, with its pressure corrected to DFT's, to 45% of their starting temperature, and then to 300 K in a few ps. VASP, in r²SCAN+rVV10 without spin, then relaxed each glass's atoms and volume at 0 K. Springs kept the hot anions from pairing. So fast a quench leaves more disorder than a real glass has, and the composition may really crystallise or unmix.", "cell": "Number 4 of 6. One cell's values scatter about the glass's.", "atoms_in_the_cell": {"La": 10, "O": 67, "Si": 26}, "structure": {"method": "A learned potential's quench, last relaxed in r²SCAN+rVV10 by our DFT code.", "cubic_cell_side_angstrom": 11.343, "positions_angstrom": {"La": [[6.42, 10.59, 7.63], [6.21, 7.25, 0.05], [4.18, 4.46, 2.92], [9.39, 0.53, 5.13], [4.12, 4.22, 7.88], [9.74, 0.99, 9.75], [8.35, 5.28, 8.26], [5.56, 1.88, 4.72], [1.86, 2.91, 10.8], [2.75, 9.48, 8.58]], "O": [[4.32, 11.25, 9.06], [5.03, 4.21, 5.58], [0.52, 5.88, 7.6], [8.1, 9.87, 2.52], [7.46, 5.5, 6.15], [2.06, 7.38, 9.07], [3.28, 11.02, 3.96], [8.12, 0.51, 0.88], [10.37, 7.05, 3.56], [8.56, 7.36, 1.83], [7.85, 7.93, 4.38], [10.9, 3.51, 7.02], [8.06, 2.98, 1.51], [1.46, 6.1, 3.27], [10.01, 1.24, 2.53], [1.11, 0.29, 2.58], [10.8, 10.12, 4.91], [6.38, 5.15, 1.31], [3.97, 6.8, 2.39], [9.88, 7.84, 8.95], [0.06, 1.52, 0.31], [1.73, 7.07, 0.83], [8.71, 5.03, 2.82], [2.51, 9.26, 2.18], [0.05, 9.41, 7.43], [8.7, 6.21, 10.54], [3.79, 2.19, 6.7], [8.62, 2.79, 8.76], [2.01, 4.46, 1.26], [5.61, 6.33, 4.24], [11.03, 10.12, 9.8], [8.01, 10.16, 5.79], [5.34, 1.11, 11.26], [10.27, 0.96, 7.32], [0.79, 7.8, 5.32], [9.67, 8.08, 6.22], [5.01, 8.7, 8.23], [10.76, 10.47, 1.03], [6.37, 6.54, 9.02], [6.48, 3.82, 3.53], [7.7, 1.26, 3.56], [11.29, 5.92, 10.07], [6.17, 8.13, 2.45], [1.64, 9.39, 11.17], [5.84, 11.02, 1.95], [5.21, 10.92, 5.65], [6.42, 3.81, 8.09], [5.07, 6.41, 6.77], [4.05, 8.3, 11.34], [10.57, 8.09, 0.08], [0.59, 2.0, 8.95], [8.87, 10.32, 8.52], [2.06, 4.11, 6.35], [3.31, 0.27, 1.32], [1.22, 1.68, 6.2], [3.94, 2.54, 9.65], [11.3, 5.26, 5.16], [7.15, 8.1, 7.0], [7.1, 9.45, 0.06], [10.9, 5.69, 1.47], [2.91, 9.76, 6.34], [4.85, 2.15, 2.31], [4.44, 8.69, 4.41], [7.29, 1.6, 6.63], [6.4, 1.35, 9.01], [2.99, 2.75, 4.25], [2.16, 4.72, 9.34]], "Si": [[2.67, 8.4, 0.77], [3.92, 10.06, 5.15], [0.54, 4.69, 6.53], [2.53, 10.85, 2.54], [1.24, 6.03, 9.07], [5.84, 7.43, 7.79], [7.74, 8.34, 2.85], [9.64, 6.24, 2.36], [11.2, 0.59, 1.61], [4.84, 0.84, 1.41], [7.35, 4.28, 2.27], [0.35, 6.59, 4.34], [7.23, 10.49, 1.25], [10.18, 9.38, 8.55], [1.2, 5.81, 1.67], [0.03, 9.47, 11.27], [7.21, 2.42, 8.03], [2.54, 2.57, 5.76], [11.07, 8.91, 5.88], [8.41, 1.55, 2.15], [10.07, 6.98, 10.36], [4.93, 7.55, 3.4], [0.14, 2.0, 7.39], [8.18, 8.56, 5.81], [4.89, 1.23, 9.73], [5.96, 5.53, 5.61]]}}, "density": {"method": "The volume that VASP's r²SCAN+rVV10 gave after the learned potential's quench.", "known_error": "It was 4% from the measured density (root mean square) in 45 oxide glasses and dense films.", "g_per_cm3": 3.63}, "thermal_conductivity": {"method": "Calculated by the harmonic theory of Allen and Feldman, in r²SCAN+rVV10 without spin, by our plane-wave PAW DFT code. That relaxed the cell's atoms again at its volume, to 0.003 eV/Å, and found its force constants by perturbation theory, at 500 eV and Γ. They were interpolated to 4×4×4 wavevectors, with the long-ranged forces of the Born charges. A mode's diffusivity sums its couplings to the others by the heat flux, and we gave that sum's delta function a Gaussian's standard deviation of 1.3 meV, which is four spacings of the lower half of the modes. The modes have Bose–Einstein statistics, and the structure is frozen at every temperature. Anharmonicity, the long free paths of sound waves, any electrons' heat and a film's interfaces are left out.", "known_error": "It usually reads low, and it failed its check on films. For about 55 bulk oxide glasses at room temperature, it gave a median 0.8 of the measured value, and 0.65 to 1.1 for eight in ten. About a quarter of those were measured as diffusivities, which we multiplied by our own heat capacities. For 19 oxide and nitride films the median was 0.8 too, but that range was 0.5 to 1.6, and it predicted the changes between one laboratory's films no better than assuming none. In–Zn and In–Ga–Zn oxides read 0.45 to 0.75, and no oxide of Hf or Zr could be checked. Other temperatures are nearly unchecked, and the cold values can be much lower still, as Si₃N₄'s was at 100 K.", "at_300_k_w_per_m_k": 0.626, "along_x_y_and_z_at_300_k_w_per_m_k": [0.613, 0.679, 0.587], "by_temperature_w_per_m_k": {"100 K": 0.324, "150 K": 0.439, "200 K": 0.521, "250 K": 0.581, "300 K": 0.626, "400 K": 0.69, "500 K": 0.73, "600 K": 0.757}}, "dielectric_response": {"method": "Perturbation theory in r²SCAN+rVV10 by our DFT code, on a shifted 2×2×2 mesh, with the ions' part from the harmonic modes at Γ. One soft mode can dominate that part in a cell.", "known_error": "These weren't themselves checked against measurements. In 356 oxide cells both constants were a median 2% above those of a method in VASP, whose static constant erred by about 25% against measured oxides. That one was 1.6 to 1.8 times too high for five of nine films with much La or Zr, and only 0.4 to 0.6 of the four highest measured constants, those of Nb₂O₅, SrTa₂O₆, LaLuO₃ and a bismuth borate.", "electronic_dielectric_constant": 2.79, "static_dielectric_constant": 8.75, "mean_born_charges_e": {"La": 3.91, "O": -1.85, "Si": 3.25}}, "run_times": ["r²SCAN+rVV10 relaxation, perturbation theory with a field and Allen–Feldman sums in our DFT code (103 atoms): 543 s on 16 vCPUs (AMD EPYC)."]}